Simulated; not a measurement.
{"formula": "Ni(BF4)F", "space_group": "C2/c", "property": "lattice thermal conductivity", "of": {"temperature_K": 300}, "method": {"name": "the phonons' Boltzmann equation with three-phonon, four-phonon and isotope scattering but none by spins, and wave-like tunnelling between branches, on forces from r²SCAN+U", "program": "The DFT code, phono3py 4.13 and FourPhonon 1.3, with our own scripts for the force constants", "known_error": "In our tests near 300 K, some in PBEsol, crystals that were too anharmonic for this method or had imaginary modes came out at 0.3 to 4 times the measured value."}, "notes": ["The crystal is taken as perfectly ordered, and any mixing of its elements on one kind of site, as in a solid solution, would usually lower the conductivity, and greatly if their masses differ widely.", "The forces are those of the antiferromagnetic state that was calculated, at 0 K. Heat that the spins carry is left out, and so is their scattering of phonons. That scattering would lower the lattice's part, above all where the spins are disordered. In our test at 300 K, MnF₂, MnO and MnTe, and NiO and Fe₂O₃ with a U, came out at 0.7 to 1.4 times their measured conductivities, but Cr₂O₃ at 3.4 times.", "An element's sites are numbered in the order in which the structure lists them.", "Wavevectors q are in the reciprocal axes of the conventional cell.", "The remaining notes are on the crystal's structure and ground state.", "In our tests on five chlorides and bromides, the gap in r²SCAN with a U was up to 1.5 eV too narrow. We have tested no fluoride, whose gap may be several eV too narrow.", "r²SCAN+U can choose the wrong magnetic order, or give one to a crystal that really has none."], "caution": "Some of these results are doubtful; see the notes after them.", "structure": {"cell": {"a": 7.348, "b": 7.046, "c": 7.194, "beta": 119.56}, "sites": [["Ni", "4a", 0, 0, 0], ["B", "4e", 0, 0.3945, 0.25], ["F", "4e", 0, 0.9109, 0.25], ["F", "8f", 0.0101, 0.2806, 0.4151], ["F", "8f", 0.177, 0.4895, 0.8315]], "relaxed_in": "r²SCAN+U (U = 2.4 eV on Ni)", "starting_structure": "a calculated one from the Alexandria database"}, "values": {"conductivity_W_per_m_K": null}, "ground_state": {"method": "r²SCAN+U", "program": "dft", "energy_above_hull_meV_per_atom": 0, "magnetic_order": "antiferromagnetic"}, "notes_on_the_results": {"notes": ["The conductivity isn't settled, since the calculation gives its phonons a mean width of 19.2% of their frequencies, counting none as over 100%, which is too wide for the method, whose limit is 8%. That width may be the method's error, since the crystal has stiff bonds, with phonons up to 1163 cm⁻¹, and where such bonds swing, as in a molecular ion, this method can overstate four-phonon scattering. Without four-phonon scattering, whose calculated rates are unsure once they are so high, the mean width would be 6.0%. The fitted force constants give no imaginary phonon.", "The solution itself came to 1.05 W/(m K), as a mean over directions. That and the figures below may be far off, and count as no values. In our tests, crystals that were too anharmonic mostly came out at 0.4 to 0.9 times their measured conductivities, but CuI at 4 times. The force constants were fitted to the forces in 100 randomly displaced supercells, with Born charges found by perturbation theory with PBEsol+U, on the crystal as relaxed in that, with a U of 6.2 eV on Ni.", "By direction, the solution came to 1.16 W/(m K) along a, 0.61 along b and 1.51 along c, and its principal values are 0.61, 1.03 and 1.51. The lowest lies along b.", "The heat capacity is 2.57 MJ/(m³ K). In displacements as large as classical thermal motion's, the cubic forces are 17% of the harmonic ones. The strongest bonds set that figure, which says little of a loosely held atom. Over all the modes, most of which carry little heat, the phonons' widths are on average 19.2% of their frequencies, and would be 6.0% without four-phonon scattering. Four-phonon collisions make 37% of the scattering of those that carry the heat.", "Half of the heat is carried by phonons below 244 cm⁻¹, and nine tenths below 374, in a spectrum that reaches 1163 and whose widest gap runs from 800 to 995. Half is carried by free paths of over 1.1 nm, in modes that hold 4.3% of the heat capacity. Half is carried by phonons that are faster than 2.4 km/s, and half by those that live longer than 0.40 ps. These medians follow whichever modes still carry the heat, so more scattering can raise them. Those figures are of the mean over directions. In the worst one, half of the heat is carried by modes that hold 1.9% of the heat capacity, and the carriers' velocities have a median component that way of 1.1 km/s, and their lifetimes a median of 0.42 ps. In the best, those are 2.2%, 3.0 km/s and 0.43 ps.", "By frequency, in steps of 100 cm⁻¹ from zero, the shares of the heat are 26, 19, 18, 30, 1 and 5%, with 2% above 600. By branch, counted from the lowest at each wavevector, the first 6 carry 5, 11, 6, 2, 1 and 1%, and the other 36 together 74%.", "These are the 8 modes with the largest shares of the heat on this mesh of 490 wavevectors, each with its number of equivalent wavevectors, its frequency, speed and lifetime, and their joint share: branch 2 at q = (0, 0, 1/7), ×2, 27 cm⁻¹, 5.2 km/s, 2.2 ps, 2.3%; branch 3 at q = (0, 0, 1/7), ×2, 43 cm⁻¹, 5.7 km/s, 0.83 ps, 1.0%; branch 2 at q = (0, 1/7, 1/7), ×4, 29 cm⁻¹, 5.0 km/s, 0.62 ps, 1.0%; branch 2 at q = (0, 1/7, 0), ×2, 16 cm⁻¹, 2.3 km/s, 5.6 ps, 1.0%; branch 2 at q = (1/5, 0, −2/7), ×2, 36 cm⁻¹, 3.9 km/s, 1.8 ps, 0.9%; branch 2 at q = (1/5, 0, −1/7), ×2, 38 cm⁻¹, 4.2 km/s, 0.91 ps, 0.8%; branch 1 at q = (0, 0, 1/7), ×2, 17 cm⁻¹, 2.2 km/s, 2.9 ps, 0.6%; branch 1 at q = (1/5, 0, −1/7), ×2, 20 cm⁻¹, 2.3 km/s, 2.1 ps, 0.5%. The modes nearest Γ also stand for the longer waves that the mesh misses, so their shares, and those of the lowest frequencies, depend on the mesh. The four-phonon rates are sampled at random, so the lifetime and share of a mode that is scattered mostly that way can be far off.", "It would be 75% higher without four-phonon scattering, 1% higher with one isotope of each element, and 2% lower by relaxation times, which treat every collision as resisting the flow. The rise without four-phonon scattering is more than those collisions' share suggests, partly since it rests on modes with little other scattering, which are sampled coarsely. Tunnelling between modes gives 54% of it, or 0.57 W/(m K), which is left out of the shares of the heat above. Our own correction for the longest sound waves, which phono3py's mesh samples poorly, gives 2% of the conductivity. In grains of 100 nm, whose walls scatter every phonon, it is 1.04 W/(m K), or 99% as much. That includes 0.57 W/(m K) of tunnelling, which was calculated again with the walls' scattering added to the modes' widths. Of the heat in those grains, tunnelling aside, half is carried below 246 cm⁻¹ and nine tenths below 374, and the lowest three branches carry 22%. With tunnelling, the conductivity within such a grain is 1.15 W/(m K) along a, 0.61 along b and 1.50 along c. Tunnelling isn't calculated again for the mean values without four-phonon scattering and with one isotope of each element, but is held at 0.57 W/(m K).", "By the fitted force constants, the lowest optical mode at Γ is 53 cm⁻¹, with 96% of its kinetic energy on F (56% on F2 and 31% on F3); and the lowest mode of the waves that double the cell, at q = (1/2, 1/2, 0), is 21 cm⁻¹, with 100% of its kinetic energy on F (43% on F3 and 41% on F2). Under 40 cm⁻¹ the fit can be off by tens of cm⁻¹, and can hide a weak instability. A mode can be low because its atoms are heavy, so these shares needn't show which atom is held most loosely.", "At 300 K its phonons are strongly damped. Heat then also shifts their frequencies, which is left out, and can change the value by a third or more. The widths and the four-phonon share may be too high, and the conductivity too low, since the crystal has stiff bonds, with phonons up to 1163 cm⁻¹, and where such bonds swing, as in a molecular ion, this method can overstate four-phonon scattering.", "In its harmonic spectrum, by frozen waves, a mode at Γ or on the zone's boundary is too soft, beside the calculation's noise, to be sure of its frequency or that it's real."]}, "run_times": {"this_property": ["Drawing of randomly displaced supercells: 2 s on 4 vCPUs (AMD EPYC).", "r²SCAN+U single point, 104 runs (spin-polarised): from 10 s (42 atoms, 2×2×2 k-mesh) to 45 s (70 atoms, 12 k-points) on 16 vCPUs (AMD EPYC), summing to 34 min.", "PBEsol+U single point (14 atoms, 60 k-points, spin-polarised): 12 s on 4 vCPUs (AMD EPYC).", "PBEsol+U single point (14 atoms, 243 k-points, spin-polarised): 18 s on 16 vCPUs (AMD EPYC).", "PBEsol+U relaxation (14 atoms, 60 k-points, spin-polarised, 7 steps): 12 s on 16 vCPUs (AMD EPYC).", "PBEsol+U single point with band energies, 2 runs (14 atoms, 243 k-points, spin-polarised): 17 s (bands at 187 k-points) and 18 s (bands at 33 k-points) on 16 vCPUs (AMD EPYC).", "PBEsol+U DFPT permittivity and Born charges with their ground state (14 atoms, 60 k-points, further k-points of its own for the field's response, spin-polarised): 41 s on 16 vCPUs (AMD EPYC).", "phono3py and FourPhonon, phonon Boltzmann transport with three-phonon scattering and randomly sampled four-phonon processes, after a fit of force constants to given forces (14 atoms, 490 three-phonon q-points): 6.5 min on 16 vCPUs (AMD EPYC).", "Together these used 11 vCPU-hours."]}}